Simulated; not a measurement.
{"formula": "CaSc2Ga6", "space_group": "Immm", "property": "Bader charges", "method": {"name": "r²SCAN, with Bader's analysis of the density", "program": "our DFT code", "known_error": "In our tests on over 100 crystals, our DFT code's and VASP's mean charges of an element differed by 0.01 e in the median, and by about 0.3 e at most, in perchlorates, where our DFT code's match a calculation with all the electrons."}, "notes": ["Sites are numbered by element in the order of the structure's list, and are given only where an element's atoms differ by 0.05 e or more.", "A Bader charge is not an oxidation state: in a salt it's usually smaller, and in an alloy it also counts how the atoms share the space.", "Our own script averages the atoms' charges, and gives any maximum of the density on a bond between two like atoms of a non-metal or metalloid to those atoms.", "Electrons between the atoms, as in an electride, count as an atom's unless the density has a maximum there."], "values": {"mean_charges_e": {"Ca": 1.41, "Sc": 1.45, "Ga": -0.72}, "charges_of_unlike_sites_e": {"Ga1": -1.12, "Ga2": -0.51}, "mean_basin_volumes_Å3": {"Ca": 15.1, "Sc": 12.1, "Ga": 23.9}}, "structure": {"cell": {"a": 4.21, "b": 6.971, "c": 12.438}, "sites": [["Ca", "2a", 0, 0, 0], ["Sc", "4j", 0.5, 0, 0.3783], ["Ga", "4h", 0, 0.1789, 0.5], ["Ga", "8l", 0, 0.3051, 0.3099]], "relaxed_in": "r²SCAN", "starting_structure": "a calculated one from the Alexandria database"}, "ground_state": {"method": "r²SCAN", "program": "our DFT code", "energy_above_hull_meV_per_atom": 48, "magnetic_order": "none"}, "run_times": {"this_property": ["Our DFT code, r²SCAN single point with Bader charges (9 atoms, 480 k-points): 27 s on 4 vCPUs (Intel Xeon)."]}}